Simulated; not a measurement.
{"material": "amorphous Ta₂O₅ on InP", "family": "amorphous insulators on silicon, germanium and other cubic channels", "design": {"channel": "InP", "host": "Ta", "guest": "Ta", "share": 0.1, "nitrogen": 0}, "what": "one periodic stack of amorphous Ta₂O₅ and InP(001), with two interfaces", "formula": "In48Ta38O107P40", "method": "A stack is periodic, with two abrupt interfaces on InP(001), and has no native oxide, interlayer, hydrogen or fixed charge. Both of the channel's faces end in In. The insulator has just enough extra anions to take the electrons of the faces' cut bonds. The insulator was melted and quenched between the faces by the learned potential PET-MAD, with every mass set to 25 u, under restraints that keep the channel whole, its back bonds free of anions, the anions apart and the film unpolarised. Then r²SCAN relaxed it for up to about eight steps at one k-point, with the channel's inner planes held, and lined up the two sides by the potentials at their atoms. The insulator's edges are medians over 6 cells of the glass alone, which PET-MAD quenched and r²SCAN relaxed. They are from PBE0 with 1/ε∞ of exact exchange, in one snapshot of PET-MAD's zero-point and 300 K vibrations. The channel's edges are HSE06's at r²SCAN's lattice, with the valence edge raised as spin–orbit coupling raises r²SCAN's. The code is our DFT code, but for the channel's lattice and spin–orbit shift and the glass's ε∞, which are VASP's.", "check_against_measurements": {"summary": "This method failed its check, against internal photoemission from one group on 12 channels and photoemission from seven groups on silicon. Between channels, a change in the insulator's conduction edge over the channel's valence edge was 0.68 eV off (root mean square), where 0.5 was allowed and predicting no change gives 0.70. A change of insulator was 0.69 eV off for electrons, against 0.64, and 0.87 for holes, against 0.92. Without silica, both were about twice as far off as predicting no change. Against internal photoemission, the conduction edges of insulators other than silica lay 0.5 eV too low on silicon, on average, and 0.5 eV too high on germanium. Barriers for holes were 0.7 eV too high on average, and Al₂O₃'s and HfO₂'s on silicon 0.9 to 2.3 eV too high. Nine of the alloy channels weren't compared, SiGe among them. The channel's gap, which the barrier for electrons subtracts, is unchecked, as are the density, the permittivity and the bonds.", "properties": {}}, "caveats": ["The potential feels no long-range field, and it sets where the ions near the interface end up, and so the interface's dipole. Melting eight pairs again in r²SCAN moved their mean barriers by up to 0.7 eV, and the standard errors leave that out.", "A stack has a gap if r²SCAN gives it over 0.3 eV at its one k-point. The others are averaged in, and the mean is unsound if they are the majority.", "By our own rule, a cell is partly crystallised if its cations' strongest Bragg peak is over half a perfect crystal's. Glassy ones have 0.15 to 0.4 of it, and some lie between.", "The hybrid's gaps of these glasses can miss those of real films by about 2 eV either way. Silica's is 9.9 eV against a measured 8.9 (Afanas'ev and Stesmans, 2000)."], "this_stack": {"electron_barrier_ev": 1.925, "hole_barrier_ev": 2.425, "r2scan_gap_at_one_k_point_ev": 1.556}, "mean_of_all_stacks": {"electron_barrier_ev": 1.889, "hole_barrier_ev": 2.46, "percent_with_a_gap": 100.0}, "partly_crystallised": false, "strongest_bragg_peak_of_the_cations": 0.299, "mean_atom_of_the_channel_faces": {"bonds_to_insulator_anions": 2.5, "bonds_to_insulator_cations": 0.0, "bonds_along_the_face": 0.0, "share_with_under_four_bonds": 0.0}, "largest_force_left_ev_angstrom": 0.213, "quench_ps": 13.8, "structure_from_learned_potential": {"lattice_angstrom": [[11.81, 0.0, 0.0], [0.0, 11.81, 0.0], [0.0, 0.0, 32.252]], "sites_fractional": [["In", 0.0292, 0.0161, 0.4631], ["In", 0.2541, 0.2448, 0.4595], ["In", 0.0058, 0.5026, 0.4562], ["In", 0.2511, 0.7389, 0.452], ["In", 0.471, 0.994, 0.4507], ["In", 0.7903, 0.2646, 0.4555], ["In", 0.5083, 0.4779, 0.469], ["In", 0.7883, 0.8129, 0.4606], ["P", 0.1348, 0.3799, 0.4118], ["P", 0.3622, 0.1273, 0.4056], ["P", 0.1216, 0.872, 0.412], ["P", 0.394, 0.6143, 0.4169], ["P", 0.6406, 0.3776, 0.416], ["P", 0.8931, 0.122, 0.4102], ["P", 0.629, 0.8849, 0.4139], ["P", 0.874, 0.6396, 0.418], ["In", 0.0085, 0.256, 0.3662], ["In", 0.2429, 0.9945, 0.3642], ["In", 0.9983, 0.7493, 0.3661], ["In", 0.2578, 0.5035, 0.3671], ["In", 0.5046, 0.2535, 0.3679], ["In", 0.755, 0.0078, 0.3663], ["In", 0.5059, 0.7501, 0.3684], ["In", 0.7538, 0.5079, 0.368], ["P", 0.125, 0.125, 0.3204], ["P", 0.375, 0.375, 0.3204], ["P", 0.125, 0.625, 0.3204], ["P", 0.375, 0.875, 0.3204], ["P", 0.625, 0.125, 0.3204], ["P", 0.875, 0.375, 0.3204], ["P", 0.625, 0.625, 0.3204], ["P", 0.875, 0.875, 0.3204], ["In", 0.0, 0.0, 0.2746], ["In", 0.25, 0.25, 0.2746], ["In", 0.0, 0.5, 0.2746], ["In", 0.25, 0.75, 0.2746], ["In", 0.5, 0.0, 0.2746], ["In", 0.75, 0.25, 0.2746], ["In", 0.5, 0.5, 0.2746], ["In", 0.75, 0.75, 0.2746], ["P", 0.125, 0.375, 0.2289], ["P", 0.375, 0.125, 0.2289], ["P", 0.125, 0.875, 0.2289], ["P", 0.375, 0.625, 0.2289], ["P", 0.625, 0.375, 0.2289], ["P", 0.875, 0.125, 0.2289], ["P", 0.625, 0.875, 0.2289], ["P", 0.875, 0.625, 0.2289], ["In", 0.0, 0.25, 0.1831], ["In", 0.25, 0.0, 0.1831], ["In", 0.0, 0.75, 0.1831], ["In", 0.25, 0.5, 0.1831], ["In", 0.5, 0.25, 0.1831], ["In", 0.75, 0.0, 0.1831], ["In", 0.5, 0.75, 0.1831], ["In", 0.75, 0.5, 0.1831], ["P", 0.125, 0.125, 0.1373], ["P", 0.375, 0.375, 0.1373], ["P", 0.125, 0.625, 0.1373], ["P", 0.375, 0.875, 0.1373], ["P", 0.625, 0.125, 0.1373], ["P", 0.875, 0.375, 0.1373], ["P", 0.625, 0.625, 0.1373], ["P", 0.875, 0.875, 0.1373], ["In", 0.0017, 0.0004, 0.093], ["In", 0.2423, 0.2597, 0.0922], ["In", 0.0056, 0.5009, 0.0878], ["In", 0.2475, 0.7498, 0.0873], ["In", 0.5038, 0.9944, 0.0943], ["In", 0.7424, 0.2613, 0.0911], ["In", 0.5003, 0.4987, 0.0885], ["In", 0.7588, 0.741, 0.0936], ["P", 0.149, 0.3938, 0.0409], ["P", 0.3694, 0.1194, 0.0559], ["P", 0.1186, 0.8844, 0.0435], ["P", 0.3842, 0.6255, 0.038], ["P", 0.62, 0.373, 0.0388], ["P", 0.8875, 0.1431, 0.0506], ["P", 0.6342, 0.8704, 0.0506], ["P", 0.8838, 0.6374, 0.0435], ["In", 0.0216, 0.2553, 0.0037], ["In", 0.259, 0.0122, 0.0009], ["In", 0.9693, 0.8075, 0.9914], ["In", 0.3159, 0.491, 0.9774], ["In", 0.48, 0.2256, 0.0027], ["In", 0.7482, 0.0207, 0.0158], ["In", 0.5379, 0.7373, 0.9989], ["In", 0.7675, 0.5023, 0.9989], ["O", 0.4742, 0.7496, 0.6656], ["O", 0.0047, 0.2438, 0.7019], ["O", 0.2401, 0.7117, 0.6962], ["O", 0.9096, 0.9232, 0.579], ["O", 0.58, 0.4102, 0.8798], ["Ta", 0.8884, 0.5031, 0.5776], ["O", 0.0861, 0.6803, 0.8827], ["Ta", 0.7817, 0.9638, 0.6906], ["O", 0.4002, 0.2912, 0.6989], ["O", 0.8648, 0.1954, 0.7756], ["Ta", 0.1698, 0.5382, 0.8811], ["O", 0.5797, 0.2129, 0.6534], ["Ta", 0.9019, 0.3671, 0.9226], ["O", 0.7938, 0.1648, 0.5073], ["O", 0.4047, 0.0759, 0.9624], ["O", 0.7168, 0.7385, 0.5119], ["O", 0.2202, 0.4222, 0.918], ["Ta", 0.9338, 0.8025, 0.6114], ["O", 0.8668, 0.9546, 0.9704], ["O", 0.8504, 0.1909, 0.9332], ["O", 0.2106, 0.5099, 0.565], ["O", 0.006, 0.36, 0.784], ["O", 0.8735, 0.3172, 0.8623], ["O", 0.1596, 0.1444, 0.9741], ["Ta", 0.8407, 0.0406, 0.9192], ["O", 0.3391, 0.7267, 0.7969], ["Ta", 0.565, 0.3842, 0.8236], ["Ta", 0.537, 0.0114, 0.9396], ["Ta", 0.2621, 0.3611, 0.5987], ["Ta", 0.2704, 0.9043, 0.5316], ["O", 0.8442, 0.8413, 0.6585], ["O", 0.1409, 0.9628, 0.5109], ["O", 0.3147, 0.9094, 0.6729], ["O", 0.8214, 0.6918, 0.5889], ["O", 0.9736, 0.9877, 0.7869], ["O", 0.5531, 0.5766, 0.5292], ["O", 0.3964, 0.3429, 0.4801], ["Ta", 0.2175, 0.2558, 0.9339], ["Ta", 0.6007, 0.5393, 0.9191], ["O", 0.617, 0.5395, 0.815], ["O", 0.8362, 0.499, 0.796], ["O", 0.0567, 0.7179, 0.5806], ["O", 0.1833, 0.8678, 0.7587], ["O", 0.3306, 0.1509, 0.5115], ["O", 0.918, 0.353, 0.5671], ["O", 0.0504, 0.2933, 0.9313], ["O", 0.155, 0.305, 0.5517], ["O", 0.6565, 0.3435, 0.6011], ["O", 0.0907, 0.6366, 0.7682], ["O", 0.3207, 0.2228, 0.6227], ["Ta", 0.2258, 0.7078, 0.7535], ["Ta", 0.2242, 0.8142, 0.6425], ["O", 0.1408, 0.4777, 0.8288], ["Ta", 0.4826, 0.9061, 0.6867], ["Ta", 0.5673, 0.434, 0.5676], ["Ta", 0.6638, 0.6826, 0.5596], ["O", 0.3202, 0.8173, 0.8835], ["O", 0.7641, 0.1187, 0.6772], ["O", 0.878, 0.9445, 0.4925], ["O", 0.9145, 0.0418, 0.868], ["Ta", 0.7558, 0.6245, 0.8167], ["O", 0.6341, 0.9268, 0.6677], ["Ta", 0.8596, 0.3356, 0.8066], ["Ta", 0.0013, 0.3801, 0.6684], ["O", 0.6935, 0.3192, 0.8025], ["Ta", 0.4344, 0.1684, 0.6621], ["O", 0.8941, 0.7303, 0.8269], ["O", 0.7855, 0.1346, 0.5933], ["O", 0.9769, 0.4997, 0.8997], ["O", 0.8473, 0.3303, 0.6537], ["O", 0.4674, 0.248, 0.8319], ["Ta", 0.626, 0.8875, 0.7885], ["O", 0.1249, 0.3521, 0.6345], ["O", 0.1324, 0.6124, 0.4812], ["O", 0.3422, 0.3093, 0.9698], ["O", 0.5189, 0.8672, 0.741], ["O", 0.431, 0.9464, 0.5419], ["O", 0.4372, 0.5305, 0.698], ["O", 0.2289, 0.6284, 0.9435], ["Ta", 0.1188, 0.4679, 0.7679], ["O", 0.4192, 0.3634, 0.5682], ["Ta", 0.146, 0.9772, 0.7968], ["Ta", 0.9207, 0.6801, 0.8943], ["O", 0.2213, 0.3549, 0.7477], ["O", 0.0882, 0.8491, 0.9434], ["Ta", 0.8302, 0.0451, 0.5413], ["O", 0.2983, 0.6865, 0.6174], ["Ta", 0.5444, 0.9781, 0.5778], ["O", 0.6531, 0.6288, 0.9672], ["O", 0.3105, 0.5915, 0.8636], ["O", 0.8916, 0.8417, 0.8935], ["Ta", 0.4713, 0.219, 0.5175], ["Ta", 0.0194, 0.2607, 0.5277], ["Ta", 0.418, 0.6082, 0.6462], ["O", 0.0672, 0.8329, 0.6472], ["O", 0.7669, 0.6199, 0.8769], ["O", 0.0904, 0.1841, 0.4805], ["O", 0.5494, 0.1343, 0.479], ["O", 0.4784, 0.4953, 0.9485], ["O", 0.5387, 0.8625, 0.9526], ["O", 0.7575, 0.9236, 0.8221], ["O", 0.5379, 0.0318, 0.8015], ["Ta", 0.2241, 0.7843, 0.932], ["Ta", 0.9126, 0.9002, 0.8353], ["O", 0.6892, 0.0193, 0.9097], ["O", 0.5901, 0.3548, 0.5169], ["O", 0.9803, 0.1231, 0.5502], ["O", 0.4742, 0.0337, 0.8847], ["O", 0.2748, 0.5473, 0.7544], ["O", 0.6867, 0.9762, 0.5483], ["Ta", 0.3679, 0.4187, 0.7326], ["O", 0.5324, 0.1379, 0.565], ["O", 0.4598, 0.4107, 0.7777], ["O", 0.247, 0.7445, 0.5256], ["O", 0.4401, 0.0626, 0.7049], ["O", 0.73, 0.5172, 0.5647], ["O", 0.2422, 0.8954, 0.59], ["O", 0.585, 0.8046, 0.5824], ["O", 0.4704, 0.0125, 0.629], ["O", 0.1266, 0.115, 0.7631], ["O", 0.7509, 0.447, 0.9322], ["O", 0.0867, 0.895, 0.8411], ["Ta", 0.1354, 0.6275, 0.5421], ["O", 0.5337, 0.5648, 0.6089], ["O", 0.524, 0.648, 0.8852], ["O", 0.2894, 0.035, 0.8165], ["O", 0.9091, 0.6819, 0.9502], ["O", 0.3072, 0.8529, 0.9722], ["O", 0.617, 0.1022, 0.9815], ["O", 0.9812, 0.5556, 0.5341], ["Ta", 0.7371, 0.2285, 0.6343], ["Ta", 0.979, 0.128, 0.7421], ["O", 0.3452, 0.8853, 0.4747], ["O", 0.6949, 0.7357, 0.782], ["O", 0.9043, 0.3843, 0.982], ["O", 0.0417, 0.4729, 0.7125], ["O", 0.3243, 0.4674, 0.6341], ["O", 0.9382, 0.0124, 0.7065], ["O", 0.2717, 0.1857, 0.8897], ["Ta", 0.4294, 0.0953, 0.8353], ["O", 0.731, 0.9424, 0.7434], ["Ta", 0.4104, 0.7235, 0.8506], ["O", 0.9337, 0.3548, 0.4844], ["O", 0.5272, 0.8187, 0.8297], ["O", 0.9523, 0.5122, 0.6302]]}, "structure_after_r2scan": {"lattice_angstrom": [[11.81, 0.0, 0.0], [0.0, 11.81, 0.0], [0.0, 0.0, 32.252]], "sites_fractional": [["In", 0.0124, 0.0135, 0.4584], ["In", 0.2256, 0.2461, 0.4543], ["In", 0.9972, 0.5091, 0.4606], ["In", 0.2454, 0.7438, 0.4576], ["In", 0.4716, 0.9984, 0.4483], ["In", 0.7859, 0.2683, 0.4546], ["In", 0.4789, 0.4491, 0.4676], ["In", 0.7809, 0.8098, 0.4595], ["P", 0.1192, 0.3889, 0.4105], ["P", 0.3533, 0.1297, 0.4057], ["P", 0.118, 0.868, 0.4117], ["P", 0.3845, 0.6118, 0.4204], ["P", 0.6289, 0.3726, 0.4161], ["P", 0.8826, 0.1239, 0.4084], ["P", 0.6235, 0.8831, 0.4131], ["P", 0.8687, 0.6399, 0.4179], ["In", 0.0044, 0.2543, 0.365], ["In", 0.2398, 0.9904, 0.3644], ["In", 0.9965, 0.7461, 0.3659], ["In", 0.2552, 0.5039, 0.3674], ["In", 0.4998, 0.2493, 0.3668], ["In", 0.7508, 0.0033, 0.3651], ["In", 0.4998, 0.7439, 0.3691], ["In", 0.7492, 0.5049, 0.3686], ["P", 0.125, 0.125, 0.3204], ["P", 0.375, 0.375, 0.3204], ["P", 0.125, 0.625, 0.3204], ["P", 0.375, 0.875, 0.3204], ["P", 0.625, 0.125, 0.3204], ["P", 0.875, 0.375, 0.3204], ["P", 0.625, 0.625, 0.3204], ["P", 0.875, 0.875, 0.3204], ["In", 0.0, 0.0, 0.2746], ["In", 0.25, 0.25, 0.2746], ["In", 0.0, 0.5, 0.2746], ["In", 0.25, 0.75, 0.2746], ["In", 0.5, 0.0, 0.2746], ["In", 0.75, 0.25, 0.2746], ["In", 0.5, 0.5, 0.2746], ["In", 0.75, 0.75, 0.2746], ["P", 0.125, 0.375, 0.2289], ["P", 0.375, 0.125, 0.2289], ["P", 0.125, 0.875, 0.2289], ["P", 0.375, 0.625, 0.2289], ["P", 0.625, 0.375, 0.2289], ["P", 0.875, 0.125, 0.2289], ["P", 0.625, 0.875, 0.2289], ["P", 0.875, 0.625, 0.2289], ["In", 0.0, 0.25, 0.1831], ["In", 0.25, 0.0, 0.1831], ["In", 0.0, 0.75, 0.1831], ["In", 0.25, 0.5, 0.1831], ["In", 0.5, 0.25, 0.1831], ["In", 0.75, 0.0, 0.1831], ["In", 0.5, 0.75, 0.1831], ["In", 0.75, 0.5, 0.1831], ["P", 0.125, 0.125, 0.1373], ["P", 0.375, 0.375, 0.1373], ["P", 0.125, 0.625, 0.1373], ["P", 0.375, 0.875, 0.1373], ["P", 0.625, 0.125, 0.1373], ["P", 0.875, 0.375, 0.1373], ["P", 0.625, 0.625, 0.1373], ["P", 0.875, 0.875, 0.1373], ["In", 0.0033, 0.9976, 0.0925], ["In", 0.2457, 0.2559, 0.0917], ["In", 0.0067, 0.499, 0.0877], ["In", 0.2483, 0.7482, 0.0874], ["In", 0.5042, 0.9934, 0.094], ["In", 0.7437, 0.2584, 0.0906], ["In", 0.502, 0.495, 0.0884], ["In", 0.759, 0.7404, 0.0936], ["P", 0.1453, 0.3852, 0.0396], ["P", 0.363, 0.109, 0.0548], ["P", 0.1122, 0.8733, 0.043], ["P", 0.3793, 0.6182, 0.0395], ["P", 0.616, 0.3637, 0.0384], ["P", 0.8852, 0.1363, 0.0495], ["P", 0.6305, 0.8643, 0.0501], ["P", 0.878, 0.6282, 0.0431], ["In", 0.0198, 0.2432, 0.0014], ["In", 0.2534, 0.9934, 0.9998], ["In", 0.9557, 0.7903, 0.9917], ["In", 0.2997, 0.4758, 0.9823], ["In", 0.4744, 0.2123, 0.0012], ["In", 0.7431, 0.0154, 0.0145], ["In", 0.5352, 0.7222, 0.0004], ["In", 0.7634, 0.4911, 0.9974], ["O", 0.4549, 0.7331, 0.6635], ["O", 0.9819, 0.2237, 0.7001], ["O", 0.2552, 0.6615, 0.6982], ["O", 0.8868, 0.9216, 0.5796], ["O", 0.561, 0.3877, 0.8823], ["Ta", 0.8788, 0.5013, 0.579], ["O", 0.0681, 0.6616, 0.8842], ["Ta", 0.7564, 0.9508, 0.6902], ["O", 0.3819, 0.2684, 0.6975], ["O", 0.8457, 0.174, 0.7752], ["Ta", 0.1442, 0.5132, 0.88], ["O", 0.5561, 0.1895, 0.6522], ["Ta", 0.8901, 0.3458, 0.9224], ["O", 0.8169, 0.175, 0.5078], ["O", 0.3961, 0.059, 0.9628], ["O", 0.7149, 0.7272, 0.5099], ["O", 0.2037, 0.3925, 0.912], ["Ta", 0.9197, 0.8025, 0.6121], ["O", 0.8558, 0.939, 0.9697], ["O", 0.8399, 0.1709, 0.932], ["O", 0.2068, 0.5064, 0.5631], ["O", 0.9913, 0.3329, 0.7832], ["O", 0.8651, 0.2998, 0.8618], ["O", 0.1559, 0.1273, 0.9727], ["Ta", 0.8291, 0.0201, 0.9175], ["O", 0.324, 0.7025, 0.7977], ["Ta", 0.5476, 0.3582, 0.8256], ["Ta", 0.5269, 0.9921, 0.9394], ["Ta", 0.2366, 0.355, 0.5975], ["Ta", 0.2655, 0.9503, 0.5249], ["O", 0.8207, 0.8296, 0.6571], ["O", 0.1228, 0.9621, 0.5053], ["O", 0.2878, 0.8772, 0.6672], ["O", 0.8239, 0.6826, 0.5875], ["O", 0.9523, 0.9635, 0.7843], ["O", 0.5422, 0.5824, 0.5383], ["O", 0.3604, 0.3217, 0.4848], ["Ta", 0.2144, 0.2337, 0.9314], ["Ta", 0.583, 0.5165, 0.9207], ["O", 0.5995, 0.515, 0.8166], ["O", 0.8175, 0.4774, 0.7947], ["O", 0.0582, 0.7322, 0.5826], ["O", 0.1701, 0.8381, 0.7569], ["O", 0.317, 0.1078, 0.52], ["O", 0.9015, 0.3498, 0.5666], ["O", 0.0405, 0.2711, 0.9329], ["O", 0.1327, 0.3021, 0.5505], ["O", 0.6296, 0.3384, 0.6036], ["O", 0.0776, 0.6117, 0.7645], ["O", 0.2948, 0.2124, 0.621], ["Ta", 0.218, 0.6785, 0.7534], ["Ta", 0.1954, 0.8255, 0.6262], ["O", 0.1155, 0.4578, 0.8278], ["Ta", 0.4562, 0.8885, 0.6838], ["Ta", 0.5404, 0.439, 0.5738], ["Ta", 0.6649, 0.6771, 0.5589], ["O", 0.302, 0.7944, 0.8838], ["O", 0.7431, 0.1046, 0.6752], ["O", 0.865, 0.9441, 0.492], ["O", 0.897, 0.0233, 0.8651], ["Ta", 0.7354, 0.6038, 0.8155], ["O", 0.6088, 0.9155, 0.6665], ["Ta", 0.8444, 0.3153, 0.8061], ["Ta", 0.9782, 0.3609, 0.6671], ["O", 0.6776, 0.2949, 0.8059], ["Ta", 0.4075, 0.1492, 0.6582], ["O", 0.8732, 0.7139, 0.8259], ["O", 0.7641, 0.1321, 0.5912], ["O", 0.9675, 0.478, 0.9004], ["O", 0.8213, 0.3197, 0.6546], ["O", 0.4538, 0.2214, 0.8357], ["Ta", 0.5965, 0.8694, 0.7879], ["O", 0.0965, 0.3305, 0.6318], ["O", 0.1248, 0.6152, 0.484], ["O", 0.3307, 0.2928, 0.9681], ["O", 0.4938, 0.8516, 0.739], ["O", 0.4344, 0.9129, 0.5426], ["O", 0.416, 0.5065, 0.7007], ["O", 0.2098, 0.6019, 0.9462], ["Ta", 0.1016, 0.4435, 0.7659], ["O", 0.3949, 0.3556, 0.5716], ["Ta", 0.1264, 0.9495, 0.7938], ["Ta", 0.902, 0.6675, 0.8935], ["O", 0.2012, 0.3293, 0.7451], ["O", 0.0726, 0.8269, 0.944], ["Ta", 0.8224, 0.0418, 0.5408], ["O", 0.2662, 0.6849, 0.6152], ["Ta", 0.5385, 0.959, 0.5783], ["O", 0.6429, 0.6102, 0.967], ["O", 0.2874, 0.571, 0.8642], ["O", 0.872, 0.8272, 0.8923], ["Ta", 0.4519, 0.2103, 0.5233], ["Ta", 0.9951, 0.2525, 0.5277], ["Ta", 0.369, 0.5984, 0.654], ["O", 0.0472, 0.8418, 0.648], ["O", 0.7527, 0.6005, 0.8758], ["O", 0.0735, 0.1808, 0.4802], ["O", 0.5315, 0.1373, 0.4831], ["O", 0.4643, 0.4762, 0.9528], ["O", 0.5291, 0.8455, 0.9543], ["O", 0.7325, 0.9053, 0.8205], ["O", 0.5056, 0.0048, 0.8046], ["Ta", 0.2064, 0.7572, 0.932], ["Ta", 0.8887, 0.8831, 0.832], ["O", 0.6766, 0.0033, 0.9093], ["O", 0.5535, 0.3535, 0.5197], ["O", 0.9717, 0.1156, 0.555], ["O", 0.4551, 0.001, 0.8859], ["O", 0.2615, 0.5156, 0.7613], ["O", 0.6738, 0.9813, 0.5436], ["Ta", 0.3519, 0.3908, 0.7336], ["O", 0.5137, 0.1266, 0.5676], ["O", 0.4481, 0.3758, 0.7778], ["O", 0.2392, 0.7577, 0.5252], ["O", 0.3998, 0.0407, 0.7007], ["O", 0.7146, 0.513, 0.571], ["O", 0.2249, 0.9272, 0.5833], ["O", 0.5983, 0.8002, 0.5861], ["O", 0.4458, 0.9932, 0.6263], ["O", 0.1067, 0.0889, 0.7608], ["O", 0.7399, 0.4256, 0.9322], ["O", 0.064, 0.8709, 0.8382], ["Ta", 0.1397, 0.6361, 0.544], ["O", 0.4829, 0.5372, 0.6162], ["O", 0.5044, 0.6245, 0.8879], ["O", 0.2622, 0.011, 0.8179], ["O", 0.8881, 0.6657, 0.9492], ["O", 0.2915, 0.8284, 0.9711], ["O", 0.6068, 0.0897, 0.9809], ["O", 0.9801, 0.5601, 0.5391], ["Ta", 0.7114, 0.2188, 0.6335], ["Ta", 0.9592, 0.1097, 0.7407], ["O", 0.3356, 0.9031, 0.4721], ["O", 0.6714, 0.7152, 0.782], ["O", 0.8968, 0.3704, 0.9817], ["O", 0.0214, 0.4501, 0.7118], ["O", 0.2775, 0.4594, 0.6381], ["O", 0.9134, 0.9945, 0.706], ["O", 0.2747, 0.1571, 0.8881], ["Ta", 0.3986, 0.074, 0.8401], ["O", 0.7036, 0.9256, 0.7424], ["Ta", 0.3909, 0.6977, 0.8519], ["O", 0.9218, 0.3606, 0.484], ["O", 0.5085, 0.7913, 0.8297], ["O", 0.9371, 0.5024, 0.6318]]}, "definitions": "The barrier for holes is the channel's valence edge less the insulator's, and that for electrons is the insulator's conduction edge less the channel's. By our own rule, the glass's valence edge passes over one filled level for every 20 anions, which in oxides usually puts it 0.2 to 0.7 eV under the highest, and with nitrogen can put it further. Its conduction edge passes over up to as many empty levels that are spread over fewer than ten atoms.", "run_times": ["r²SCAN and HSE06 on the channel's crystal in our DFT code (8 atoms): 28 s on 16 vCPUs (AMD EPYC).", "melt, quench and vibrations of the glass with PET-MAD, 6 runs (98 atoms): 900 to 1,981 s each on 4 vCPUs (AMD EPYC, Intel Xeon).", "r²SCAN relaxation of the glass in our DFT code, 6 runs (98 atoms): 135 to 507 s each on 16 vCPUs (AMD EPYC, Intel Xeon).", "levels of the glass in our DFT code, once with HSE06 and twice with dielectric-dependent PBE0, 6 runs (98 atoms): 205 to 414 s each on 16 vCPUs (AMD EPYC).", "melt and quench of the insulator on the channel with PET-MAD, 10 runs (233 atoms): 892 to 2,651 s each on 16 vCPUs (AMD EPYC, Intel Xeon).", "r²SCAN relaxation of the stack in our DFT code, 10 runs (233 atoms): 179 to 417 s each on 16 vCPUs (AMD EPYC, Intel Xeon)."]}